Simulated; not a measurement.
{"formula": "La2RhZn2", "space_group": "C2/m", "property": "optical response and colour of a metal", "method": {"name": "r²SCAN", "program": "our DFT code", "known_error": "In our tests on 21 metals, its reflectance near 633 nm missed the measured one by 4 percentage points in the median, but by 19 to 28 in copper, TiN and AuAl₂, and in an earlier test by 38 in VN."}, "notes": ["The spectrum is that of independent particles, without local fields or spin–orbit coupling. The free electrons' damping isn't calculated, but taken as 0.1 eV. The transitions between bands are smeared by 0.1 eV, and their lifetimes, which would smooth peaks and dips, are left out.", "A reflectance is a flat surface's at normal incidence, and the colour is that of its mirror reflection in daylight. They and ε are means over polarisations. The film is free-standing and has that mean ε, and the sunlight is AM1.5G. The sphere is far smaller than the wavelength, and a value for a range is a mean over photon energy. The dip is the lowest clear local minimum from 390 to 750 nm, and its place is only rough.", "r²SCAN misplaces the f levels of La, so the transitions from or to them are unreliable.", "The lowest plasmon is taken as the first energy at which ε₁ rises through zero with an ε₂ under 2, or under 5 if that zero is sharp. The strongest peak of energy loss can lie far higher. Over 8 eV ε₁ often grazes zero, so the plasmon can be many eV wide, and another zero could have counted. Its energy hasn't been tested against measurement."], "values": {"unscreened_plasma_energy_of_free_electrons_eV": 3.05, "least_unscreened_plasma_energy_over_polarisations_eV": 2.67, "polarisation_of_plasmon_and_onset": "in the direction in which the crystal conducts best", "lowest_plasmon_eV": 11.86, "interband_onset_eV": null, "reflectance_percent": {"450 nm": 50, "550 nm": 49, "633 nm": 59, "650 nm": 60}, "permittivity_at_633_nm": {"ε1": -6.5, "ε2": 15}, "dip_in_reflectance": {"wavelength_nm": 510, "reflectance_percent": 48}, "interband_ε2": {"0.5 eV": 67, "0.75 eV": 52, "1 eV": 42, "1.25 eV": 31, "1.5 eV": 26, "2 eV": 14, "3 eV": 12, "5 eV": 6.1}, "plasmonic_quality_−ε1/ε2_at_633_nm": 0.43, "colour_CIELAB": {"L*": 77, "a*": 6, "b*": 1, "C*": 6}, "sunlight_absorbed_by_an_opaque_piece_percent": 40, "daylight_through_a_10_nm_film_percent": 32, "width_of_hyperbolic_range_eV": 0.0, "absorption_of_a_small_sphere_in_water_um2_per_um3": {"400 to 700 nm": 19, "700 to 1350 nm": 5.1}, "mean_interband_ε2_from_800_to_2500_nm": 42}, "structure": {"cell": {"a": 11.487, "b": 3.957, "c": 12.104, "beta": 117.52}, "sites": [["La", "4i", 0.0762, 0, 0.36], ["La", "4i", 0.2097, 0, 0.1215], ["Rh", "4i", 0.2747, 0, 0.6975], ["Zn", "4i", 0.3826, 0, 0.414], ["Zn", "4i", 0.4902, 0, 0.1127]], "relaxed_in": "r²SCAN", "starting_structure": "a calculated one from the Alexandria database"}, "ground_state": {"method": "r²SCAN", "program": "our DFT code", "energy_above_hull_meV_per_atom": 19, "magnetic_order": "none"}, "repeats": [{"of": "a metal's optical spectrum", "report": ["Where the record gives no value, any figure that this repeat has for it isn't a value either.", "Optical spectrum by independent particles, in VASP with r²SCAN, on the structure that r²SCAN relaxed in our DFT code, without local fields or spin–orbit coupling. It takes from our DFT code what the highest bands add to ε₁. The free electrons' damping isn't calculated, but taken as 0.1 eV. VASP smears the transitions by 0.25 eV, against 0.1 in our DFT code, so more of the lowest ones' absorption can show at 0.5 eV.", "The free electrons' plasma energy is 2.98 eV (3.4 along b, 2.9 at 8° from a and 2.6 nearly perpendicular to the ab plane). The plasmon is given for light polarised in the direction in which the crystal conducts best. With the other transitions, the lowest plasmon lies at 11.82 eV, where that polarisation's ε₁ rises through zero and ε₂, with the free electrons' part, is 0.72.", "The transitions between bands give a mean ε₂ of 76 at 0.5 eV, 41 at 1 eV, 15 at 2 eV, 12 at 3 eV and 6.1 at 5 eV. For light polarised in the direction in which the crystal conducts best, their ε₂ is already over 1 at 0.3 eV, the lowest energy that is looked at, so no onset is given. A clear window, in which it stays under 1 just above the plasmon, is looked for only where the plasmon lies under 5 eV.", "At 633 nm (1.96 eV) the mean ε is −5.6 + 16i, so that −ε₁/ε₂ is 0.35, and a flat surface reflects 58%, as a mean over polarisations. With the polarisation, the reflectance runs from 53 to 62%, a contrast of 9 points.", "It reflects 50% at 450 nm, 51% at 550 nm and 59% at 650 nm. In daylight that is a lightness L* of 77, with a* = 4 (red is positive and green negative) and b* = 2 (yellow is positive and blue negative), for a chroma of 5.", "An opaque piece absorbs 40% of sunlight (AM1.5G), and a free film 10 nm thick, with its ε averaged over directions, would pass 31% of daylight.", "A sphere of it in water, far smaller than the wavelength, has a cross-section for absorption, in μm² for each μm³, of 19 from 400 to 700 nm and 5.2 from 700 to 1350 nm, as means over photon energy. It has no strong, clear peak between 0.5 and 5 eV, but rises to 80 by 5 eV. The sphere's plasmon needs ε₁ near −3.5 and a small ε₂.", "From 800 to 2500 nm the transitions between bands give a mean ε₂ of 43. Within that range their ε₂ is 76 at 0.5 eV, 54 at 0.75 eV, 41 at 1 eV, 32 at 1.25 eV and 26 at 1.5 eV.", "From 2.23 eV to 3.13 eV, ε₁ is negative for one polarisation and positive for another, and that is the widest of several such stretches. But to count as hyperbolic it has to be larger in size than ε₂ in both, and no such range is 0.05 eV wide. Within that stretch it comes nearest at 2.70 eV, where ε is −5.4 + 15i along b and 1.4 + 12i at 9° from c.", "These values are from the mean of the spectra on several k-meshes, whose plasma energies are 2.9, 3.0 and 3.0 eV."]}], "notes_on_the_results": {"notes": ["The free electrons' plasma energy is 3.05 eV (3.3 along b, 3.1 at 16° from a and 2.7 at 43° from c). The plasmon is given for light polarised in the direction in which the crystal conducts best. With the transitions between bands, the lowest plasmon lies at 11.86 eV, where that polarisation's ε₁ rises through zero and ε₂, with the free electrons' part, is 0.72.", "For light polarised in the direction in which the crystal conducts best, the ε₂ of the transitions between bands is already over 1 at 0.3 eV, the lowest energy that is looked at, so no onset is given. A clear window, in which it stays under 1 just above the plasmon, is looked for only where the plasmon lies under 5 eV.", "At 633 nm, depending on the polarisation, the reflectance runs from 53 to 63%, a contrast of 9 points by the unrounded values.", "The absorption of a small sphere of it in water has no strong, clear peak between 0.5 and 5 eV, but rises to 81 μm² per μm³ by 5 eV. The sphere's plasmon needs ε₁ near −3.5 and a small ε₂.", "From 2.16 eV to 3.14 eV, ε₁ is negative for one polarisation and positive for another. But to count as hyperbolic it has to be larger in size than ε₂ in both, and no such range is 0.05 eV wide. Within that stretch it comes nearest at 2.76 eV, where ε is −5.3 + 14i along b and 2.0 + 13i at 19° from c."]}, "run_times": {"this_property": ["Our DFT code, r²SCAN single point with independent-particle optics (10 atoms, 288 k-points, 144-point k-mesh for the optics, 191 bands, k·p interpolation between the k-points): 59 s on 16 vCPUs (AMD EPYC)."]}}